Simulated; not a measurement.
{"formula": "K3BAs2", "space_group": "C2/c", "property": "point defect", "of": {"defect": "Se on As's site"}, "method": {"name": "HSE06 supercell at one k-point, with the atoms held where r²SCAN+rVV10 left them after a search in PBEsol, and corrected for its size", "program": "VASP 6.6.1, with our DFT code for the band gap and the permittivities, and pydefect 0.10.1 for the correction"}, "notes": ["Charges from +1 to −1 were calculated, in a supercell of 48 atoms whose images lie 10.5 Å apart. There, at one mean-value k-point, away from Γ, VASP relaxed ten defect structures with PBEsol, and then, with r²SCAN+rVV10, the best at each charge that the defect held. A relaxation stops, often at its first step in the second functional, once it is predicted to gain under 4 meV more in the first or 8 meV in the second, and that gain is counted. One that runs out of steps may have up to 50 meV left. The size correction (after Kumagai and Oba) uses a static permittivity of 6.6 to 11.4 by axis.", "Only the nearest neighbours are listed, so longer bonds may be left out.", "The remaining notes are on the crystal's structure and ground state.", "The gap in r²SCAN+rVV10 is typically 20 to 30% too narrow, by our tests."], "caution": "Some of these results are doubtful; see the notes after them.", "structure": {"cell": {"a": 9.483, "b": 8.987, "c": 9.194, "beta": 111.88}, "sites": [["K", "4e", 0, 0.1475, 0.25], ["K", "8f", 0.2025, 0.4467, 0.982], ["B", "4e", 0, 0.7838, 0.25], ["As", "8f", 0.1324, 0.2214, 0.6424]], "relaxed_in": "r²SCAN+rVV10", "starting_structure": "a calculated one from the Materials Project"}, "values": {"host_band_gap_eV": 2.1, "stable_charges": [1, 0, -1], "further_charges_may_be_stable": true, "transition_levels": [{"charges": "+1/0", "above_valence_band_eV": 1.49, "below_conduction_band_eV": 0.62}, {"charges": "0/-1", "above_valence_band_eV": 2.1, "below_conduction_band_eV": 0.0}]}, "ground_state": {"method": "r²SCAN+rVV10", "program": "our DFT code", "energy_above_hull_meV_per_atom": 0, "magnetic_order": "none"}, "notes_on_the_results": {"notes": ["VASP then ran HSE06 on four of the defect's structures and on the perfect cell, with the atoms held. Those are the states that were stable in r²SCAN or might become so, and the hybrid hasn't tested any other charge. The valence-band top is the perfect cell's highest level, moved by r²SCAN's step from its k-point to the true top, and the gap of 2.1 eV is HSE06's by our DFT code.", "As the Fermi level rises through the gap, the defect's charge goes from +1 to 0, then −1. (+1/0) lies 1.49 eV above the valence-band top and 0.62 eV below the conduction-band bottom. (0/−1) lies 2.10 eV above the valence-band top and 0.00 eV below the conduction-band bottom.", "Counting from the valence-band top, the study from r²SCAN+rVV10's energies, in the same gap, has (+1/0) at 0.91 eV. That study's energy at a charge of 0 isn't plain r²SCAN's, whose self-interaction tends to spread a carrier. The trapped electron's energy is taken from its orbital, as calculated in the same structure without that carrier. Not all of that study's levels are settled.", "At a charge of +1, it has 1 B at 1.86 Å, where As had 1 B at 1.87 Å. At a charge of 0, with one unpaired electron and 48% of the atoms' spin on one B, it has 1 B at 1.95 Å, where As had 1 B at 1.87 Å, and lies 0.3 Å off the site. At a charge of −1, it has 1 B at 2.05 Å, where As had 1 B at 1.87 Å, and lies 0.4 Å off the site.", "With self-interaction taken out, the study in r²SCAN traps an electron 1.19 eV from the conduction-band bottom, at a charge of 0. Methods can differ by half an eV or more on such a carrier, even on one structure.", "No starting structure put a second electron into the first one's distortion, so a state with two may lie lower than any here, which would deepen its level or add one.", "The level (0/−1) lies so near the conduction-band bottom that the charge −1 may not be stable."], "on_the_method": {"known_error": "Twenty donors' levels were 0.13 eV from measured ones on average, but the eight deeper than 0.1 eV were 0.3 off and the worst 1.2."}}, "run_times": {"this_property": ["Our DFT code, r²SCAN single point, 2 runs (12 atoms): 8 s (32 k-points) and 21 s (128 k-points) on 4 vCPUs (AMD EPYC).", "Our DFT code, r²SCAN single point with band energies (12 atoms, 32 k-points, bands at 72 k-points): 10 s on 16 vCPUs (AMD EPYC).", "Our DFT code, r²SCAN single point with band energies, 2 runs (12 atoms, 32 k-points): 11 s (bands at 15 k-points) and 15 s (bands at 21 k-points) on 4 vCPUs (AMD EPYC).", "Our DFT code, HSE06 single point with band energies (12 atoms, 45 k-points, bands at 4 k-points): 2.8 min on 16 vCPUs (AMD EPYC).", "Our DFT code, r²SCAN single point with band energies (12 atoms, 75 k-points, bands at 4 k-points): 11 s on 4 vCPUs (AMD EPYC).", "Our DFT code, r²SCAN DFPT Γ-point phonons, permittivity and Born charges with their ground state (12 atoms, 45 k-points, further k-points of its own for the field's response): 36 s on 16 vCPUs (AMD EPYC).", "pydefect, finite-size charge corrections, 14 runs: 2 to 3 s each on 4 vCPUs, summing to 32 s.", "Its runs, timed or not, include those on the perfect crystal, and the semilocal search for the defect's structures."]}}